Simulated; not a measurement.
{"formula": "Cd2Re2O7", "space_group": "Fd-3m", "property": "Bader charges", "method": {"name": "r²SCAN, with Bader's analysis of the density", "program": "our DFT code", "known_error": "In our tests on over 100 crystals, our DFT code's and VASP's mean charges of an element differed by 0.01 e in the median, and by about 0.3 e at most, in perchlorates, where our DFT code's match a calculation with all the electrons."}, "notes": ["Sites are numbered by element in the order of the structure's list, and are given only where an element's atoms differ by 0.05 e or more.", "A range is over the atoms of one site, which the magnetic order or its distortion makes unlike.", "A Bader charge is not an oxidation state: in a salt it's usually smaller, and in an alloy it also counts how the atoms share the space.", "Our own script averages the atoms' charges, and gives any maximum of the density on a bond between two like atoms of a non-metal or metalloid to those atoms.", "Electrons between the atoms, as in an electride, count as an atom's unless the density has a maximum there.", "The values leave out spin–orbit coupling.", "The remaining notes are on the crystal's structure and ground state.", "Without a U, r²SCAN can turn an insulating oxide or halide with moments into a metal.", "The magnetic orders were compared without spin–orbit coupling, which is strong on Re, and can change which is lowest.", "r²SCAN can give a metal moments that are too large, or that the real one lacks, and can choose the wrong order."], "caution": "The crystal's structure or ground state is in some doubt; see the notes after the results.", "values": {"mean_charges_e": {"Cd": 1.34, "Re": 2.65, "O": -1.14}, "charges_of_unlike_sites_e": {"Re": {"from": 2.63, "to": 2.69}}, "mean_basin_volumes_Å3": {"Cd": 14.8, "Re": 10.1, "O": 12.0}}, "structure": {"origin_choice": 2, "cell": {"a": 10.232}, "sites": [["Cd", "16c", 0, 0, 0], ["Re", "16d", 0.5, 0.5, 0.5], ["O", "8a", 0.125, 0.125, 0.125], ["O", "48f", 0.4319, 0.125, 0.125]], "relaxed_in": "r²SCAN", "starting_structure": "a measured one from the Crystallography Open Database"}, "ground_state": {"method": "r²SCAN", "program": "our DFT code", "energy_above_hull_meV_per_atom": 0, "magnetic_order": "antiferromagnetic"}, "notes_on_the_results": {"notes": ["The remaining notes are on the crystal's structure and ground state.", "The Re ions lie on a symmetry axis and, by a rough count from the net moment, may have their d level partly filled, and no run started from a Jahn–Teller distortion that alternates from ion to ion. So r²SCAN could have missed a gap that needs such a distortion, or an order of the orbitals or charges.", "In its magnetic order, a distortion shifts atoms by up to 0.05 Å, which is averaged out in the structure that is given."]}, "run_times": {"this_property": ["Our DFT code, r²SCAN single point with Bader charges (44 atoms, 256 k-points, spin-polarised): 4.2 min on 16 vCPUs (AMD EPYC)."]}}